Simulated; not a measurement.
{"formula": "MnTiMoO6", "space_group": "P4_2nm", "property": "relaxed structure and formation energy", "method": {"name": "r²SCAN+U (U = 1.7 eV on Mn, 1.4 eV on Ti and 2.7 eV on Mo)", "program": "dft", "known_error": "On oxides and halides with a U in our tests, it missed measured formation enthalpies by 0.03 eV per atom and volumes by 1% on average. Its competing phases and elements may have used any of our builds. Put on one zero, their energies agreed within 0.13 meV per atom in nine of ten, but about one magnetic run in fifty ended in another state."}, "notes": ["A learned potential took the relaxation's first steps, and DFT finished it. No distortion of lower symmetry was looked for, except any that an order of spins or orbitals brings, so the crystal may be unstable against one.", "The hull is built from a list of measured and predicted phases of these elements, in the same method. Most of those were relaxed by a learned potential and then loosely by DFT, which in a few left the potential's cell as it was.", "The energies of the metals with a U, and of O₂, F₂ and Cl₂, each have a shift that is fitted to measured formation enthalpies.", "A label such as O1 counts that element's sites, in the structure's order.", "The formation energy is relative to Mn's fitted energy, Ti's fitted energy, Mo's fitted energy and O₂'s fitted energy.", "Our list of phases has no other structure of this formula, so none was compared.", "The gap in r²SCAN+U may be too narrow, but a U on Mo or W can also open a gap in a crystal that is really a metal.", "r²SCAN+U can choose the wrong magnetic order, or give one to a crystal that really has none."], "caution": "Some of these results are doubtful; see the notes after them.", "values": {"formation_energy_eV_per_atom": -2.416, "energy_above_hull_meV_per_atom": 62, "band_gap_eV": 0.69, "gap_is_direct": true, "least_direct_gap_eV": 0.69, "density_g_per_cm3": 5.11, "volume_Å3_per_atom": 10.63, "magnetic_order": "ferromagnetic", "kind_of_order_is_decided_in_this_method": true, "net_moment_μB_per_formula_unit": 5.0, "dimensions_of_bonding": 3, "is_polar": true, "nearest_neighbours_Å": {"Mo–O": 1.9, "Ti–O": 1.92, "Mn–O": 1.93}, "neighbours": {"Mn": "6 O (2 at 1.93, 2 at 2.06 and 2 at 2.07 Å) [MnO₆ octahedron, angles 78 to 102°]", "Ti": "6 O (2 at 1.92, 2 at 1.95 and 2 at 2.02 Å) [TiO₆ octahedron, angles 82 to 98°]", "Mo": "6 O (2 at 1.90, 2 at 1.96 and 2 at 2.03 Å) [MoO₆ octahedron, angles 78 to 100°]", "O1": "1 Mn at 1.93 Å, 1 Ti at 1.95 Å and 1 Mo at 2.03 Å", "O2": "1 Ti at 1.92 Å, 1 Mo at 1.96 Å and 1 Mn at 2.06 Å", "O3": "1 Mo at 1.90 Å, 1 Ti at 2.02 Å and 1 Mn at 2.07 Å"}, "shortest_distances_of_other_pairs_Å": {"Ti–Mo": 3.04, "Mn–Mo": 3.08, "Mn–Ti": 3.13}, "lowest_mixture_of_other_formulas": [{"formula": "MnMoO4", "space_group": "P2/c", "share_of_atoms": 0.667, "formation_energy_eV_per_atom": -2.067, "structure_is_from": "the Materials Project"}, {"formula": "TiO2", "space_group": "I4_1/amd", "share_of_atoms": 0.333, "formation_energy_eV_per_atom": -3.301, "structure_is_from": "the Materials Project"}], "energy_above_that_mixture_meV_per_atom": 62}, "structure": {"cell": {"a": 4.548, "c": 9.254}, "sites": [["Mn", "2a", 0, 0, 0], ["Ti", "2a", 0, 0, 0.338], ["Mo", "2a", 0, 0, 0.667], ["O", "4c", 0.1992, 0.1992, 0.4973], ["O", "4c", 0.2013, 0.2013, 0.8267], ["O", "4c", 0.2049, 0.2049, 0.173]], "relaxed_in": "r²SCAN+U (U = 1.7 eV on Mn, 1.4 eV on Ti and 2.7 eV on Mo)", "before_relaxation": {"source": "a calculated one from the Alexandria database", "space_group": "P4_2nm", "cell": {"a": 4.617, "c": 9.357}, "sites": [["Mn", "2a", 0, 0, 0], ["Ti", "2a", 0, 0, 0.3377], ["Mo", "2a", 0, 0, 0.6671], ["O", "4c", 0.1979, 0.1979, 0.496], ["O", "4c", 0.2027, 0.2027, 0.826], ["O", "4c", 0.2039, 0.2039, 0.1738]]}}, "notes_on_the_results": {"notes": ["Through its 6 O, Mn shares edges with 1 Ti and 1 Mo, and corners with 4 Ti and 4 Mo. Through its 6 O, Ti shares edges with 1 Mn and 1 Mo, and corners with 4 Mn and 4 Mo. Through its 6 O, Mo shares edges with 1 Mn and 1 Ti, and corners with 4 Mn and 4 Ti.", "The MnMoO₄ in the mixture lies 17 meV per atom below a measured form, which is in space group C2/m (COD 1527061).", "The TiO₂ in the mixture lies 8 meV per atom below its usual form, which is in space group P4_2/mnm (COD 9001681).", "Occupations of the d shells' natural orbitals, out of 1 for each spin, with U = 1.7 eV on Mn and 2.7 eV on Mo and 1.4 eV on Ti: Mn, majority 1.00, 0.99 × 2, 0.95, 0.54 and minority 0.20, 0.16, 0.07, 0.06, 0.04; Ti, majority 0.31, 0.29, 0.21, 0.19, 0.12 and minority 0.29, 0.28, 0.17, 0.15, 0.11; Mo, majority 0.90, 0.41 × 2, 0.38, 0.37 and minority 0.38, 0.36, 0.29, 0.26, 0.16.", "The electrons with a U may settle in several states, and this is the lowest that a search found in this cell.", "The band gap is direct, at Γ. Both edges of the gap belong to the majority spin."]}, "run_times": {"relaxation_and_ground_state": ["The learned potential PET-OMat, first guess at the structure, which DFT may not use (18 atoms): 12 s on 4 vCPUs (AMD EPYC).", "r²SCAN+U single point, 11 runs (18 atoms, spin-polarised): from 10 s (32 k-points, light settings) to 51 s (192 k-points) on 4 vCPUs (AMD EPYC), summing to 5.0 min.", "r²SCAN+U single point, 15 runs (spin-polarised): from 18 s (18 atoms, 256 k-points) to 76 s (72 atoms, 32 k-points, light settings) on 16 vCPUs (AMD EPYC), summing to 7.9 min.", "r²SCAN+U search for the lowest filling of the orbitals, 2 runs (18 atoms, 16 k-points, spin-polarised, light settings): 13 to 34 s each on 4 vCPUs (AMD EPYC).", "r²SCAN+U relaxation, 3 runs (spin-polarised): from 28 s (18 atoms, 100 k-points, 7 steps) to 44 s (36 atoms, 64 k-points, 6 steps) on 16 vCPUs (AMD EPYC), summing to 1.8 min.", "r²SCAN+U single point with band energies (18 atoms, 192 k-points, bands at 72 k-points, spin-polarised): 19 s on 16 vCPUs (AMD EPYC).", "r²SCAN+U single point with band energies (18 atoms, 192 k-points, bands at 3 k-points, spin-polarised): 35 s on 4 vCPUs (AMD EPYC).", "Together these used 3.1 vCPU-hours."]}}